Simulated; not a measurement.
{"title": "HF breaking the Si–O back bond of (*O)₃SiF, with a neighbouring group of the surface as the proton's relay, on α-cristobalite SiO₂(101) with 4.9 NH₂ per nm²", "sort": "cleavage of a back bond", "process": "chemical etching, by neutral molecules or atoms in a vacuum, with no ions, light or solvent", "equation": "(*O)₃SiF + HF(g) → (*O)₂SiF₂ + *OH", "notation": "A star marks an atom that is bound to the rest of the solid, a dot a dangling bond, and (g) one molecule or atom in the gas.", "surface": "α-cristobalite SiO₂(101) with 4.9 NH₂ per nm². On the reacting Si atom, F took the place of NH₂.", "molecules": ["HF, hydrogen fluoride"], "series": [{"series": "A molecule breaks one of a surface atom's bonds (the etchant: HF; the surface: α-cristobalite SiO₂(101) with 4.9 NH₂ per nm²; the site: 1; the bond: to *O (a back bond); the atom's end groups: F; the atom's bonds to the solid: 3)", "what_changes": "the proton's relay", "here": "a group of the surface"}, {"series": "A molecule breaks one of a surface atom's bonds (the etchant: HF; the proton's relay: a group of the surface; the surface: α-cristobalite SiO₂(101) with 4.9 NH₂ per nm²; the site: 1; the bond: to *O (a back bond); the atom's bonds to the solid: 3)", "what_changes": "the atom's end groups", "here": "F"}, {"series": "A molecule breaks one of a surface atom's bonds (the etchant: HF; the proton's relay: a group of the surface; the atom's end groups: F; the atom's bonds to the solid: 3; the kind of bond: one to the solid)", "what_changes": "the surface and its site, and where an atom has unlike bonds the one that breaks", "here": "α-cristobalite SiO₂(101) with 4.9 NH₂ per nm²; site 1; (*O)₃SiF; bond to *O (a back bond)"}, {"series": "A molecule breaks one of a surface atom's bonds (the etchant: HF; the proton's relay: a group of the surface; the surface: α-cristobalite SiO₂(101) with 4.9 NH₂ per nm²; the site: 1; the atom's end groups at first: F; the kind of bond: one to the solid; the earlier steps' gas: HF)", "what_changes": "the number of earlier steps on that atom", "here": "0, (*O)₃SiF, bond to *O (a back bond)"}], "method": {"slab": "The slab was cut from the bulk crystal, with two sheets of tetrahedra. Its lowest layers are held at the bulk's places, and their cut bonds are capped with H. Its top was annealed with the learned potential PET-MAD-S 1.6, and r²SCAN+rVV10 then chose among several forms. For this record DFT relaxed all but the 40 held atoms of the slab's 118 (Si₃₂N₇H₂₂O₅₆F), in a periodic cell of 12.86 by 12.86 Å at 99° (1.63 nm²) that is 22.5 Å high. The cell's sides and the held atoms' places were set beforehand, with our DFT code, another plane-wave PAW code.", "dft": "Plane-wave PAW DFT in VASP 6.6.1, with a cutoff of 500 eV, the Γ point alone, Gaussian smearing of 0.01 eV and a dipole correction. Each gas is one molecule in a box, at the same cutoff. The PAW datasets are VASP's F_GW_new, H_GW, N_GW_new, O_GW_new and Si, whose projectors are applied in real space on slabs. Structures were converged on r²SCAN+rVV10's own forces, to 0.03 eV/Å unless a doubt says otherwise, by our optimiser, in which a learned potential only chooses the next point. Each energy is then a single point from a fresh start, with its total moment held at a whole number. Where a closed shell on a slab had orbitals that polarise easily, or a narrow gap, a start with opposed moments was tried too, and a triplet if that won, if the gap was narrow or, in r²SCAN+rVV10, if one atom had filled and empty levels close together. A molecule with a small gap was tried at other total moments. Other methods began from r²SCAN+rVV10's moments, and on a slab kept an open shell's total. The lowest state is given, and that search can miss a lower one. The values in HSE06-D3(BJ), rev-vdW-DF2 and RPBE are such single points on r²SCAN+rVV10's structures, and not those methods' own minima or saddles. RPBE has no dispersion term, so can put a state that dispersion binds, as it does a large adsorbed molecule, far too high. Short launches in RPBE start each run, seed its spins, and print the charges of r²SCAN+rVV10's orbitals, which they then hold still. Their energies and forces, of which VASP can warn, aren't used. HSE06's exact exchange is on VASP's coarser grid (PRECFOCK = Fast), which by an estimate puts about 1% of such cases off by 0.02 to 0.05 eV, or over 10% of a small value.", "search": "Paths were searched with the potential PET-MAD (PET-MAD-S 1.6, learned from r²SCAN without spin), with D3(BJ) added. From 3 choices of reacting atoms it relaxed 153 poses with the bonds half made, tried to climb from 3 of them to saddles, and drove the bonds from 16 other starts, and found 14 paths, repeats included. 7 of the lowest paths were then tried in DFT. The record gives one that runs downhill from the gas if there is one, and otherwise the lowest, preferring those without side reactions. Each saddle has a negative curvature in DFT, and was followed down on both sides. A lower path, or another reaction altogether, may exist. Any barrier between the gas and the path's start wasn't searched for in DFT. Beside those counts, a second search from 23 new starts, with another learned potential, offered DFT two further paths. The path that is given came from it. The lowest product was also sought by a second search, from new starts. Paths were only sought at the bonds that have a relay nearby, but products at any of the site's like bonds. Adsorbed forms were then sought again, by 114 relaxations on PET-MAD, this time also keeping those in which a proton passes to a base. Some began on the nearby NH₂ groups, which was only tried for hydrogen halides. DFT relaxed none of the new forms.", "clusters": "A value “on a cluster” is the slab's in HSE06-D3(BJ), plus the named method's less HSE06-D3(BJ)'s on H9F2NO4Si3, which is cut from each structure around the reacting atoms, with H on its 6 cut bonds. A gas is its own cluster. Those runs are PySCF's, all-electron and scalar-relativistic (X2C), with density fitting and no counterpoise correction. The functionals are in x2c-TZVPPall with added diffuse functions, and the VV10 and rVV10 terms are evaluated on densities that were converged without them. CCSD(T) is on restricted Hartree–Fock orbitals in x2c-TZVPPall, with a frozen core, and without the empty natural orbitals that MP2 and HSE06 hardly fill. MP2 adds those orbitals and the step to x2c-QZVPPall with diffuse functions, without extrapolating. Whatever the cluster leaves out, such as most of a molecule's binding by dispersion, stays the hybrid's. As a test of the cut, the change from r²SCAN+rVV10 to HSE06-D3(BJ) in the barrier differs by 0.02 eV between cluster and slab, or 2% of that value. In six steps of deposition, ωB97M-V's values on a cluster lay a mean 0.07 eV (6%) from its values on the whole slab in our DFT code, mostly binding more, and 0.19 eV (25%) for one adsorption.", "zero_point_terms": "They are harmonic, from the vibrations of 12 atoms at and around the reacting bonds, with all the others held. DFT's are from central differences of 0.03 Å, which soften the turning of an X–H, so that a free H₂'s or HF's reads up to about 200i cm⁻¹. "}, "known_errors": ["Where 17 saddles from the same search were set against experiments, mostly for small molecules on silicon and metals, r²SCAN+rVV10's energy from the gas was off by 0.38 eV on average (70% of their mean size), and too low in 16. Against seven measured activation energies of eliminations from silanes, halodisilanes and germanes in the gas, r²SCAN+rVV10 with zero-point terms was off by 0.18 eV on average (8%), and missed our mark on the changes between like reactions (0.28 eV off, or about 100% of their mean size). On those molecules ωB97M-V (7%) and CCSD(T) (5%) met our marks. The highest step of one atom's removal didn't predict the measured activation energies of eight whole etches of Si and SiO₂, and missed our mark. Three of those, all by halogens or their atoms, had a stage for which no path to a stable product was found, and the other five were off by 0.8 eV on average (about 80%). These checks, and any counts of repeated searches, are from calculations in our DFT code, another code. The quickest 26 of 28 steps that were searched afresh in both codes had the same sort of outcome, though in one a search found only a part of the path. Their r²SCAN+rVV10 barriers and other energies differed by a mean 0.018 eV (under 2%), and by at most 0.05 eV but for two reaction energies (0.13 and 0.28 eV), whose searches probably found different products. The other 2 weren't compared.", "In a random 44 steps with a whole barrier, a harder search from another seed moved that by a mean 0.04 eV (3%), and lowered no highest saddle by over 0.05 eV, but in two it found only a barrier 0.3 or 0.5 eV (5 or 48%) higher. Of eight with a partial or stray path, it lowered one by 1.05 eV (75% of those barriers' mean). Of 11 with no barrier, it gave a saddle in one. ", "Energies are electronic ones, extrapolated to no smearing, with no zero-point, thermal or entropy terms and no spin–orbit coupling. They hold for this slab and coverage, and the slab's size wasn't varied for this case.", "A lower adsorbed form may still lie nearby. "], "doubts": ["Some of these results are doubtful; see the notes after them."], "reacting_bonds": {"mechanism_searched": "The reacting Si atom gains F, and the O atom from which it parts gains H. The proton goes by way of a neighbouring group of the surface, which takes it and gives up one of its own.", "site_and_mechanism": "by a relay", "bonds_to_form": ["Si81–F119", "N97–H120", "O57–H101"], "bonds_to_break": ["F119–H120", "N97–H101", "Si81–O57"]}, "outcome": "Two saddles were found on the path.", "values": [{"quantity": "barrier", "definition": "The energy of saddle 2 less that of the adsorbed complex. It's the path's largest rise from a minimum to a later saddle. The path itself starts 0.15 eV above the latter, and no barrier between those two was calculated.", "eV": {"r²SCAN+rVV10": 1.11, "CCSD(T) on a cluster": 1.36, "HSE06-D3(BJ)": 1.25, "rev-vdW-DF2": 1.12, "RPBE": 1.39, "ωB97M-V on a cluster": 1.26}, "agreement": "The slab's 3 methods with dispersion span 0.14 eV, or 13% of r²SCAN+rVV10's value.", "zero_point_term_to_add_eV": {"r²SCAN+rVV10": -0.05}}, {"quantity": "saddle's energy from the gas", "definition": "The energy of saddle 2 less that of the reactants apart. It's negative where the saddle lies below the gas's level.", "eV": {"r²SCAN+rVV10": 0.43, "CCSD(T) on a cluster": 0.76, "HSE06-D3(BJ)": 0.62, "rev-vdW-DF2": 0.48, "RPBE": 0.96, "ωB97M-V on a cluster": 0.63}, "agreement": "The slab's 3 methods with dispersion agree on the sign, and span 0.19 eV, or 44% of r²SCAN+rVV10's value. RPBE, without dispersion, has the same sign as r²SCAN+rVV10.", "zero_point_term_to_add_eV": {"r²SCAN+rVV10": 0.03}}, {"quantity": "reverse barrier", "definition": "The energy of saddle 2 less that of the path's end. It's the largest such rise on the way back from the path's end.", "eV": {"r²SCAN+rVV10": 0.83, "CCSD(T) on a cluster": 0.99, "HSE06-D3(BJ)": 0.87, "rev-vdW-DF2": 0.75, "RPBE": 0.96, "ωB97M-V on a cluster": 0.93}, "agreement": "The slab's 3 methods with dispersion span 0.12 eV, or 14% of r²SCAN+rVV10's value.", "zero_point_term_to_add_eV": {"r²SCAN+rVV10": -0.04}}, {"quantity": "adsorption energy", "definition": "The energy of the adsorbed complex less that of the reactants apart. It's negative where the gas binds, before it reacts. Only places near the reacting sites were searched.", "eV": {"r²SCAN+rVV10": -0.68, "CCSD(T) on a cluster": -0.61, "HSE06-D3(BJ)": -0.63, "rev-vdW-DF2": -0.64, "RPBE": -0.43, "ωB97M-V on a cluster": -0.63}, "agreement": "The slab's 3 methods with dispersion agree on the sign, and span 0.05 eV, or 7% of r²SCAN+rVV10's value. RPBE, without dispersion, has the same sign as r²SCAN+rVV10.", "zero_point_term_to_add_eV": {"r²SCAN+rVV10": 0.08}}, {"quantity": "reaction energy", "definition": "The energy of the path's end less that of the reactants apart. It's negative where the step releases energy. The product is the minimum in which this path ends, and may not be the lowest.", "eV": {"r²SCAN+rVV10": -0.39, "CCSD(T) on a cluster": -0.24, "HSE06-D3(BJ)": -0.25, "rev-vdW-DF2": -0.27, "RPBE": 0.0, "ωB97M-V on a cluster": -0.31}, "agreement": "The slab's 3 methods with dispersion agree on the sign, and span 0.14 eV, or 36% of r²SCAN+rVV10's value.", "zero_point_term_to_add_eV": {"r²SCAN+rVV10": 0.07}}, {"quantity": "reaction energy to the lowest product found", "definition": "The same equation's energy, to the lowest product of a separate search over sites and conformers, which a learned potential proposed and DFT relaxed. No path to that product was calculated. This case's series take this value. Its route or site: by a relay. In it O57 is bonded to H101 and Si53; Si81 is bonded to F119, F118, O78 and O85; N97 is bonded to H105, H120 and Si73; H101 is bonded to O57; F119 is bonded to Si81; H120 is bonded to N97.", "eV": {"r²SCAN+rVV10": -0.51, "HSE06-D3(BJ)": -0.37, "rev-vdW-DF2": -0.42, "RPBE": -0.11}, "agreement": "The slab's 3 methods with dispersion agree on the sign, and span 0.14 eV, or 27% of r²SCAN+rVV10's value. RPBE, without dispersion, has the same sign as r²SCAN+rVV10."}], "rate_constants": {"about": "log₁₀ of rates in s⁻¹ over one saddle at one site, by harmonic transition-state theory. Each takes its method's energies, and r²SCAN+rVV10's quantum vibrations of the atoms that the zero-point terms cover, with those under 50 cm⁻¹ raised to that. The spread is that of the methods with dispersion. It isn't the whole error, since tunnelling, other paths, anharmonic motion and the other atoms' entropy are left out. None is given where a barrier is too low for the theory, or from a molecule that the method binds by under 3kT. They haven't been checked against measurements, and aren't rates of growth or etching.", "tables": [{"of": "From the gas over saddle 2. It's for a free site and an ideal gas at 1 Torr, and holds while adsorbed molecules mostly desorb again. None is given where they would mostly fill the site.", "rates": [{"celsius": 25, "log10_per_second": {"r²SCAN+rVV10": null, "CCSD(T) on a cluster": -10.4, "HSE06-D3(BJ)": -8.1, "rev-vdW-DF2": -5.8, "RPBE": -13.8, "ωB97M-V on a cluster": -8.2}}, {"celsius": 250, "log10_per_second": {"r²SCAN+rVV10": -1.9, "CCSD(T) on a cluster": -5.0, "HSE06-D3(BJ)": -3.7, "rev-vdW-DF2": -2.4, "RPBE": -7.0, "ωB97M-V on a cluster": -3.8}, "spread_in_decades": 3.1}, {"celsius": 600, "log10_per_second": {"r²SCAN+rVV10": -0.3, "CCSD(T) on a cluster": -2.1, "HSE06-D3(BJ)": -1.3, "rev-vdW-DF2": -0.5, "RPBE": -3.3, "ωB97M-V on a cluster": -1.4}, "spread_in_decades": 1.8}]}, {"of": "From the adsorbed complex over saddle 2. The molecule can desorb instead, so this doesn't rank gases by how readily they react.", "rates": [{"celsius": 25, "log10_per_second": {"r²SCAN+rVV10": -5.6, "CCSD(T) on a cluster": -9.9, "HSE06-D3(BJ)": -7.9, "rev-vdW-DF2": -5.7, "RPBE": -10.3, "ωB97M-V on a cluster": -8.1}, "spread_in_decades": 4.3}, {"celsius": 250, "log10_per_second": {"r²SCAN+rVV10": 2.0, "CCSD(T) on a cluster": -0.4, "HSE06-D3(BJ)": 0.7, "rev-vdW-DF2": 2.0, "RPBE": -0.6, "ωB97M-V on a cluster": 0.6}, "spread_in_decades": 2.4}, {"celsius": 600, "log10_per_second": {"r²SCAN+rVV10": 6.1, "CCSD(T) on a cluster": 4.6, "HSE06-D3(BJ)": 5.3, "rev-vdW-DF2": 6.1, "RPBE": 4.5, "ωB97M-V on a cluster": 5.3}, "spread_in_decades": 1.5}]}, {"of": "Backwards from the path's end over saddle 2.", "rates": [{"celsius": 25, "log10_per_second": {"r²SCAN+rVV10": -1.3, "CCSD(T) on a cluster": -4.1, "HSE06-D3(BJ)": -1.9, "rev-vdW-DF2": 0.0, "RPBE": -3.5, "ωB97M-V on a cluster": -3.1}, "spread_in_decades": 4.1}, {"celsius": 250, "log10_per_second": {"r²SCAN+rVV10": 4.2, "CCSD(T) on a cluster": 2.6, "HSE06-D3(BJ)": 3.8, "rev-vdW-DF2": 4.9, "RPBE": 2.9, "ωB97M-V on a cluster": 3.2}, "spread_in_decades": 2.3}, {"celsius": 600, "log10_per_second": {"r²SCAN+rVV10": 7.0, "CCSD(T) on a cluster": 6.1, "HSE06-D3(BJ)": 6.8, "rev-vdW-DF2": 7.4, "RPBE": 6.3, "ωB97M-V on a cluster": 6.4}, "spread_in_decades": 1.3}]}]}, "notes": ["Where two minima follow each other on the path, the saddle between them wasn't located. They can differ in conformation or in bonding."], "states": {"about": "All of these are r²SCAN+rVV10's, unless a key names another method. An atom's number is its place in the cell, and a bonded neighbour is any atom within about 1.3 times the sum of the covalent radii, which at a saddle can be a mere contact. Energies count from the surface before the step, with any arriving gas far away. An imaginary wavenumber is from DFT's curvature along a direction that the optimiser's model gave, so its size is roughly a lower limit. Stiff vibrations are the harmonic ones above 1300 cm⁻¹, of the atoms around the reacting bonds alone. A slab's gap and edges are those of the whole thin slab at its k-points, surface states and underside included, so they aren't the material's own. Where a molecule has no bound empty level, its LUMO is a state of its box. The dipole is the whole cell's, and is positive where its positive end is on top. Bader's charges are from VASP's smooth valence density, in basins that critic2 found, and in tests lay up to 0.23 e from those of our DFT code (about 6% of Si's, and 10% of H's). ", "in_order": [{"state": "the surface before the step", "is": "a minimum", "lengths_Å": {"O57–H101": 3.21, "N97–H101": 1.01, "Si81–O57": 1.61}, "stiff_vibrations_per_cm": [1585, 3500, 3588], "bonded_neighbours_Å": {"O57": "Si81 1.61, Si53 1.62", "Si81": "F118 1.59, O78 1.61, O85 1.61, O57 1.61", "N97": "H105 1.01, H101 1.01, Si73 1.71", "H101": "N97 1.01"}, "bader_charges_e": {"O57": -1.63, "Si81": 3.26, "N97": -1.67, "H101": 0.47}, "gap_eV": {"r²SCAN+rVV10": 5.26, "HSE06-D3(BJ)": 5.93}, "band_edges_from_the_vacuum_eV": {"r²SCAN+rVV10": {"highest_filled": -5.86, "lowest_empty": -0.6}, "HSE06-D3(BJ)": {"highest_filled": -6.62, "lowest_empty": -0.69}}, "dipole_e_Å": 1.04, "angles_deg": {"Si81–O57–Si53": 141}}, {"state": "the arriving gas", "is": "a molecule of HF", "lengths_Å": {"F119–H120": 0.92}, "stiff_vibrations_per_cm": [4055], "bonded_neighbours_Å": {"F119": "H120 0.92", "H120": "F119 0.92"}, "bader_charges_e": {"F119": -0.77, "H120": 0.77}, "homo_lumo_gap_eV": {"r²SCAN+rVV10": 9.72, "HSE06-D3(BJ)": 10.73}}, {"state": "the adsorbed complex", "is": "a minimum off the path, the lowest that was found with the gas whole, which may lie at another site", "energy_eV": -0.68, "lengths_Å": {"F119–H120": 0.98, "H120–N98": 1.64, "F119–H101": 2.03}, "stiff_vibrations_per_cm": [1594, 2914, 3433, 3553], "bonded_neighbours_Å": {"N98": "H106 1.02, H102 1.02, Si74 1.74", "H101": "N97 1.02", "F119": "H120 0.98", "H120": "F119 0.98"}, "bader_charges_e": {"N98": -1.65, "H101": 0.51, "F119": -0.81, "H120": 0.72, "sum over the atoms from the gas": -0.08}, "gap_eV": {"r²SCAN+rVV10": 5.56, "HSE06-D3(BJ)": 6.25}, "dipole_e_Å": 0.69}, {"state": "the path's start", "is": "a minimum", "energy_eV": -0.52, "lengths_Å": {"Si81–F119": 4.59, "N97–H120": 1.58, "O57–H101": 3.36, "F119–H120": 0.98, "N97–H101": 1.02, "Si81–O57": 1.61}}, {"state": "saddle 1", "is": "a saddle", "energy_eV": 0.35, "lengths_Å": {"Si81–F119": 2.14, "N97–H120": 1.17, "O57–H101": 4.03, "F119–H120": 1.31, "N97–H101": 1.02, "Si81–O57": 1.64}, "angles_deg": {"H120–F119–Si81": 117, "O57–Si81–F119": 79, "F119–H120–N97": 168, "H101–N97–H120": 108, "N97–H101–O57": 47, "Si81–O57–H101": 94}, "imaginary_wavenumber_per_cm": 296, "stiff_vibrations_per_cm": [1549, 1569, 1682, 3323, 3493], "bonded_neighbours_Å": {"O57": "Si53 1.61, Si81 1.64", "Si81": "F118 1.61, F119 2.14, O85 1.63, O57 1.64, O78 1.66", "N97": "H101 1.02, H105 1.03, H120 1.17, Si73 1.81", "H101": "N97 1.02", "F119": "Si81 2.14", "H120": "N97 1.17"}, "bader_charges_e": {"O57": -1.62, "Si81": 3.26, "N97": -1.59, "H101": 0.47, "F119": -0.81, "H120": 0.62, "sum over the atoms from the gas": -0.19}, "gap_eV": {"r²SCAN+rVV10": 5.15, "HSE06-D3(BJ)": 5.87}, "dipole_e_Å": 0.9}, {"state": "intermediate 1", "is": "a minimum", "energy_eV": 0.14, "lengths_Å": {"Si81–F119": 1.74, "N97–H120": 1.04, "O57–H101": 4.11, "F119–H120": 1.92, "N97–H101": 1.02, "Si81–O57": 1.69}}, {"state": "intermediate 2", "is": "a minimum", "energy_eV": -0.05, "lengths_Å": {"Si81–F119": 1.7, "N97–H120": 1.05, "O57–H101": 3.07, "F119–H120": 3.1, "N97–H101": 1.04, "Si81–O57": 1.76}}, {"state": "saddle 2", "is": "a saddle", "energy_eV": 0.43, "lengths_Å": {"Si81–F119": 1.62, "N97–H120": 1.02, "O57–H101": 1.28, "F119–H120": 3.05, "N97–H101": 1.28, "Si81–O57": 2.01}, "angles_deg": {"H120–F119–Si81": 118, "O57–Si81–F119": 80, "F119–H120–N97": 77, "H101–N97–H120": 105, "N97–H101–O57": 163, "Si81–O57–H101": 111}, "imaginary_wavenumber_per_cm": 881, "stiff_vibrations_per_cm": [1466, 1576, 1684, 3370, 3524], "bonded_neighbours_Å": {"O57": "Si53 1.63, Si81 2.01", "Si81": "O78 1.61, O85 1.64, O57 2.01, F119 1.62, F118 1.64", "N97": "H105 1.02, H120 1.02, H101 1.28, Si73 1.79", "H101": "N97 1.28", "F119": "Si81 1.62", "H120": "N97 1.02"}, "bader_charges_e": {"O57": -1.52, "Si81": 3.28, "N97": -1.6, "H101": 0.58, "F119": -0.85, "H120": 0.5, "sum over the atoms from the gas": -0.35}, "gap_eV": {"r²SCAN+rVV10": 5.2, "HSE06-D3(BJ)": 5.91}, "dipole_e_Å": 0.83}, {"state": "the path's end", "is": "a minimum", "energy_eV": -0.39, "lengths_Å": {"Si81–F119": 1.58, "N97–H120": 1.01, "O57–H101": 0.97, "F119–H120": 3.74, "N97–H101": 2.86, "Si81–O57": 3.0}, "stiff_vibrations_per_cm": [1575, 3500, 3606, 3742], "bonded_neighbours_Å": {"O57": "H101 0.97, Si53 1.63", "Si81": "F119 1.58, F118 1.59, O78 1.59, O85 1.59", "N97": "H105 1.01, H120 1.01, Si73 1.70", "H101": "O57 0.97", "F119": "Si81 1.58", "H120": "N97 1.01"}, "bader_charges_e": {"O57": -1.46, "Si81": 3.28, "N97": -1.71, "H101": 0.66, "F119": -0.85, "H120": 0.48, "sum over the atoms from the gas": -0.36}, "gap_eV": {"r²SCAN+rVV10": 5.23, "HSE06-D3(BJ)": 5.89}, "dipole_e_Å": 0.96}]}, "structures": {"about": "Positions in Å of the reacting groups and the atoms that hold them, with the vacuum along +z. The minima and saddles are r²SCAN+rVV10's. The slab is periodic in its plane, so two bonded atoms may be printed a cell apart.", "the path's start": "Si53 6.41 9.84 11.36; O57 5.36 11.01 11.76; Si73 4.94 7.31 12.33; O78 3.85 13.08 12.37; Si81 5.17 12.25 12.77; O85 6.46 13.20 12.84; N97 4.79 7.96 13.94; H101 4.15 8.76 13.94; H105 4.37 7.28 14.57; F118 4.92 11.66 14.22; F119 6.39 8.92 15.69; H120 5.85 8.55 14.95", "saddle 1": "Si53 6.46 9.88 11.28; O57 5.29 10.85 11.82; Si73 5.16 7.35 12.27; O78 4.15 13.07 12.20; Si81 5.23 12.06 12.94; O85 6.61 12.92 12.91; N97 5.37 8.13 13.89; H101 4.60 7.95 14.52; H105 6.23 7.76 14.32; F118 4.43 12.05 14.34; F119 6.11 10.48 14.10; H120 5.61 9.28 13.93", "saddle 2": "Si53 6.56 9.75 11.30; O57 5.43 10.49 12.20; Si73 5.19 7.28 12.13; O78 4.10 12.67 12.24; Si81 5.34 12.24 13.18; O85 6.84 12.57 12.62; N97 5.13 8.36 13.55; H101 5.16 9.51 12.99; H105 4.31 8.29 14.16; F118 5.25 13.55 14.18; F119 5.09 11.23 14.42; H120 5.98 8.33 14.12", "the path's end": "Si53 6.33 9.77 11.29; O57 5.09 10.76 11.63; Si73 5.06 7.30 12.36; O78 3.75 13.25 12.39; Si81 4.94 13.16 13.43; O85 6.42 13.26 12.85; N97 5.09 8.11 13.85; H101 4.44 10.37 12.22; H105 4.43 7.85 14.56; F118 4.76 14.34 14.48; F119 4.81 11.84 14.30; H120 6.01 8.29 14.25"}, "notes_on_the_results": {"doubts": ["Its top sheet keeps the crystal's tilts. In r²SCAN+rVV10 another pattern of tilts is lower, by 9 meV for each NH₂."]}, "run_times": ["search for the lowest product with the learned potential PET-MAD and D3(BJ), 2 runs (120 atoms): 351 to 547 s each on 16 vCPUs (AMD EPYC, Intel Xeon).", "search for the step's paths with the learned potential PET-MAD and D3(BJ) (120 atoms): 2,391 s on 16 vCPUs (Intel Xeon).", "starts for a second search with the learned potential PET-MAD and D3(BJ) (120 atoms): 589 s on 8 vCPUs (AMD EPYC).", "searches for saddles and their ends with a learned potential, and not DFT (120 atoms): 87 s on one shared H100.", "single points on a second search's paths with the learned potential PET-MAD and D3(BJ) (120 atoms): 129 s on 4 vCPUs (Intel Xeon).", "first guesses at the step's saddles with the learned potential PET-MAD and D3(BJ) (120 atoms): 397 s on 16 vCPUs (AMD EPYC).", "relaxations with a learned potential, and not DFT (120 atoms): 20 s on one shared H100.", "checks of the proposed structures with the learned potential PET-MAD and D3(BJ) (120 atoms): 29 s on 8 vCPUs (Intel Xeon).", "search for adsorbed complexes with the learned potential PET-MAD and D3(BJ) (120 atoms): 755 s on 16 vCPUs (AMD EPYC).", "single points of a molecule or a capped cluster in HSE06-D3(BJ), ωB97M-V, r²SCAN+rVV10, in a triple-zeta basis, in PySCF, 6 runs (2 to 19 atoms): 10 to 221 s each on 8 vCPUs (AMD EPYC, Intel Xeon).", "CCSD(T) of a molecule or a capped cluster in a triple-zeta basis, with MP2 in a quadruple-zeta one, in PySCF, 5 runs (17 to 19 atoms): 381 to 1,500 s each on 16 vCPUs (AMD EPYC, Intel Xeon).", "CCSD(T) of a molecule or a capped cluster in a triple-zeta basis, with MP2 in a quadruple-zeta one, in PySCF (2 atoms): 10 s on 8 vCPUs (AMD EPYC)."]}